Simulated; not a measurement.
{"formula": "Tb(SO4)F·H2O", "space_group": "P2_1/c", "property": "band gap under pressure", "method": {"name": "r²SCAN, from cells of slightly less and more volume with the shape and atoms relaxed, at 0 K", "program": "our DFT code", "known_error": "In our tests of r²SCAN on nine mostly stiff crystals without moments, the gap's dE/d ln V was on average 1.0 eV from the measured one and its dE/dP 7 meV per GPa, though a soft crystal's error per GPa can be many times that; none of those tests used our PAW files with 4f in the core."}, "notes": ["With 4f held in the core, the band edges are those of the other electrons, and the real crystal may have a 4f level between them.", "The remaining notes are on the crystal's structure and ground state.", "Tb is calculated as trivalent, with its 4f electrons held in the core, so their moment and levels are left out. Its PAW file is pslibrary's, regenerated with an added f projector that was set by agreement with VASP.", "Tb's filled 4f level can really lie above the anions' bands, and narrow the gap greatly.", "The gap in r²SCAN is usually too narrow, unless a real 4f level lies inside it."], "structure": {"cell": {"a": 4.979, "b": 7.321, "c": 12.084, "beta": 107.31}, "sites": [["Tb", "4e", 0.0277, 0.2091, 0.3117], ["H", "4e", 0.2447, 0.4953, 0.5965], ["H", "4e", 0.3412, 0.6703, 0.5425], ["S", "4e", 0.4024, 0.1412, 0.6131], ["O", "4e", 0.211, 0.6247, 0.5819], ["O", "4e", 0.2364, 0.5254, 0.103], ["O", "4e", 0.2926, 0.5989, 0.834], ["O", "4e", 0.3182, 0.2215, 0.1864], ["O", "4e", 0.3639, 0.2201, 0.4966], ["F", "4e", 0.1711, 0.5007, 0.3205]], "relaxed_in": "r²SCAN", "starting_structure": "a measured one from the Crystallography Open Database"}, "values": {"gap_slope_with_pressure_meV_per_GPa": 56.2, "gap_slope_with_log_volume_eV": -3.52, "least_direct_gap_slope_with_log_volume_eV": -3.52, "hydrostatic_bulk_modulus_GPa": 62.7}, "ground_state": {"method": "r²SCAN", "program": "our DFT code", "energy_above_hull_meV_per_atom": 0, "band_gap_eV": 6.75, "magnetic_order_without_4f_moments": "none"}, "notes_on_the_results": {"notes": ["With 2% less and more volume (steps of 0.02 in ln V), and the shape and atoms relaxed, the pressure changes by +1.33 and −1.18 GPa, which is a bulk modulus of 62.7 GPa. Each 1% of volume changes a by 0.38%, b by 0.33% and c by 0.29%, and the angles too.", "The r²SCAN gap changes by +69 meV when squeezed and by −72 meV when stretched, so dE/d ln V is −3.52 eV and dE/dP is 56.2 meV per GPa.", "The gap stays direct, so the least direct gap has nearly the same slope."]}, "run_times": {"this_property": ["Our DFT code, r²SCAN relaxation in a fixed cell, 9 runs (40 atoms, 105 k-points): from 31 s (4 steps) to 60 s (8 steps) on 16 vCPUs (AMD EPYC), summing to 6.9 min.", "Our DFT code, r²SCAN single point with band energies, 3 runs (40 atoms, 30 k-points, bands at 27 k-points): 12 to 15 s each on 16 vCPUs (AMD EPYC), summing to 39 s.", "Together these used 2.0 vCPU-hours."]}}